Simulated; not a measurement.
{"material": "amorphous Ge₄₅Te₅₅", "family": "selector and phase-change alloys", "design": {"base": "Te", "second": "Ge", "second_percent": 45, "third": null, "third_percent": 0, "fourth": null, "fourth_percent": 0}, "nominal_atomic_percent": {"Ge": 45.0, "Te": 55.0}, "method": "One cell of this glass, which learned potentials quenched from the melt and DFT then relaxed. One cell's values scatter about the glass's. The melts were cooled under a load, which was chosen to bring six trial glasses near their measured densities. So fast a quench leaves more disorder than a real glass has, and the composition may really crystallise or unmix. VASP then calculated the cells in r²SCAN+rVV10 at one k-point, without spin. A learned potential proposes how the ions follow a strain or a field, and directions in which it slides are pinned. That can leave one cell's modulus a fifth too high. The moduli are Voigt's averages, an upper bound. Neighbours are counted within 0.4 Å of the sum of their covalent radii but not across four-membered rings, and their means are over the atoms. The mean bond length averages each kind of bond's median. The formation energy is from the elements' crystals and molecules, with no correction. The electrons' responses are plain r²SCAN's. The spectrum is of independent electrons on a finer mesh, with the empty bands raised by HSE06's shift. Tauc's line is fitted where α is 100,000 to 400,000 per cm. The index is at 1550 nm, from that spectrum alone. The index leaves out the defects' absorption, below the Tauc gap or under 0.25 eV in r²SCAN. A nearly gapless cell's index can be a fifth from the others'.", "check_against_measurements": {"summary": "Against measurements on chalcogenide films and glasses, this method's mean error, and its root-mean-square error in a change, were: density 3% low and 4% (32 cases, and 1 with no value); Young's modulus 14% low and 20% (32 cases); index 7% high and 11% (18 cases); dielectric constant κ 4% high and 24% (8 cases, and 2 with no value); Tauc gap 22% low and 29% (27 cases). Over amorphous materials of all sorts, they were 1% high and 2% for 50 bond lengths, and 1% high and 13% for 53 coordination numbers. Between like materials the Tauc gap did no better than predicting no change. There were too few cases to judge dielectric constant κ. No formation energy or thermal conductivity was compared.", "properties": {"density": {"bar": "met", "least_change_taken_as_resolved": "10%"}, "Young's modulus": {"bar": "missed, with an error in a change of 20%, against a bar of 13% and 44% for predicting no change", "least_change_taken_as_resolved": "22%"}, "refractive index": {"bar": "missed, with an error in a change of 11%, against a bar of 3.5% and 22% for predicting no change", "least_change_taken_as_resolved": "13%"}, "mean bond length": {"bar": "missed, with an error in a change of 2.7% among films, against a bar of 2% and 22% for predicting no change", "least_change_taken_as_resolved": "4%"}, "mean coordination number": {"bar": "missed, with an error in a change of 13% (15% among films), against a bar of 10% and 69% for predicting no change", "least_change_taken_as_resolved": "17%"}}, "failed": {"Tauc gap, between like materials": "an error in a change of 29%, against a bar of 9% and 24% for predicting no change"}}, "atoms_in_the_cell": {"Ge": 45, "Te": 55}, "density_g_per_cm3": 5.513, "youngs_modulus_gpa": 25.762, "mean_coordination": 2.98, "mean_bond_length_angstrom": 2.747, "formation_energy_ev_per_atom": 0.064, "bulk_modulus_gpa": 19.288, "shear_modulus_gpa": 10.084, "failures": [], "structure_from_the_learned_potential": {"cubic_cell_side_angstrom": 14.494, "positions_angstrom": {"Ge": [[3.465, 10.597, 9.195], [6.314, 4.57, 0.259], [10.66, 7.173, 8.585], [0.112, 14.041, 12.202], [6.261, 4.607, 7.202], [8.229, 4.508, 3.963], [6.419, 1.218, 12.228], [12.516, 0.013, 1.661], [4.406, 7.068, 13.134], [3.325, 12.206, 5.724], [11.708, 6.312, 1.624], [10.454, 5.409, 12.185], [8.921, 12.701, 6.405], [14.467, 11.606, 9.588], [4.219, 0.897, 8.917], [13.869, 3.453, 6.555], [8.971, 12.383, 2.623], [11.406, 13.727, 10.324], [5.446, 12.566, 2.597], [12.616, 5.558, 8.971], [2.46, 9.191, 3.397], [11.118, 9.688, 8.731], [11.355, 1.736, 13.527], [13.523, 9.323, 1.142], [6.542, 1.206, 5.18], [11.266, 3.23, 2.717], [6.341, 12.369, 10.158], [2.757, 0.681, 0.967], [0.12, 8.915, 6.483], [8.396, 7.594, 14.261], [4.362, 4.577, 3.822], [2.858, 4.234, 8.026], [1.488, 6.636, 0.512], [8.671, 12.544, 0.044], [5.519, 11.081, 5.717], [7.876, 8.769, 10.576], [11.099, 9.515, 4.625], [6.382, 10.415, 11.874], [11.458, 2.293, 10.98], [4.383, 4.158, 11.145], [11.448, 10.626, 0.437], [7.822, 8.328, 6.656], [0.6, 5.655, 2.956], [8.523, 0.774, 8.815], [0.293, 1.463, 3.826]], "Te": [[8.945, 0.014, 4.205], [11.628, 12.001, 2.751], [12.95, 4.668, 11.522], [1.722, 9.511, 0.85], [1.933, 3.273, 2.694], [8.493, 13.683, 11.144], [1.1, 10.937, 4.827], [4.667, 6.622, 1.202], [6.505, 5.932, 12.158], [13.133, 2.829, 0.715], [2.147, 6.013, 12.414], [12.127, 1.127, 4.234], [0.685, 13.818, 2.33], [4.48, 14.027, 11.297], [10.319, 7.157, 5.958], [6.319, 2.92, 2.756], [4.552, 2.826, 13.678], [4.27, 2.974, 6.124], [4.004, 9.37, 11.956], [6.604, 14.315, 0.308], [3.893, 14.207, 4.126], [1.472, 1.476, 13.203], [12.293, 13.686, 13.406], [9.792, 4.932, 0.145], [4.983, 9.871, 3.325], [2.286, 6.902, 4.681], [1.201, 11.722, 12.03], [13.418, 8.311, 3.544], [10.878, 14.209, 7.711], [8.642, 10.519, 8.572], [0.606, 5.517, 7.655], [7.906, 6.679, 8.862], [10.065, 8.119, 12.069], [7.12, 10.217, 14.377], [2.248, 2.585, 9.956], [6.415, 6.356, 4.938], [8.308, 10.53, 4.444], [4.259, 6.143, 8.984], [10.124, 8.534, 1.707], [13.349, 7.193, 14.097], [1.144, 9.103, 9.049], [9.128, 3.726, 10.772], [11.677, 3.318, 7.947], [8.423, 3.0, 6.259], [9.6, 1.1, 0.889], [6.184, 2.719, 9.641], [13.957, 0.238, 9.806], [12.448, 10.786, 6.752], [6.608, 13.815, 7.401], [2.446, 12.931, 8.047], [4.866, 9.144, 7.346], [0.819, 1.29, 6.407], [4.141, 12.787, 0.226], [12.981, 4.771, 4.465], [11.999, 10.979, 10.819]]}}, "structure_relaxed_by_dft": {"cubic_cell_side_angstrom": 14.579, "positions_angstrom": {"Ge": [[3.497, 10.21, 8.895], [6.123, 4.576, 0.444], [10.885, 7.304, 8.665], [0.067, 14.034, 12.324], [6.397, 4.724, 7.119], [8.182, 4.689, 3.732], [6.508, 1.406, 12.182], [12.631, 14.48, 1.616], [4.455, 7.778, 13.378], [3.552, 12.192, 5.714], [11.374, 6.188, 1.816], [10.606, 5.352, 12.407], [8.999, 12.884, 6.477], [0.104, 11.616, 9.766], [4.212, 1.194, 9.068], [13.909, 3.435, 6.559], [8.838, 12.497, 2.629], [11.622, 13.916, 10.294], [5.482, 12.675, 2.548], [12.868, 5.653, 9.206], [2.45, 9.052, 3.393], [11.192, 9.84, 8.733], [11.299, 1.659, 13.526], [13.493, 9.099, 1.186], [6.623, 1.32, 5.222], [11.115, 2.988, 2.633], [6.563, 12.752, 10.069], [2.769, 0.637, 0.994], [0.131, 8.889, 6.557], [8.315, 7.532, 14.505], [4.301, 4.881, 3.817], [2.928, 4.382, 8.2], [1.774, 6.27, 0.558], [8.557, 12.46, 14.576], [5.562, 10.719, 5.481], [7.689, 8.2, 11.104], [11.259, 9.692, 4.664], [6.82, 10.593, 11.61], [11.629, 2.239, 11.003], [4.147, 4.465, 11.45], [11.389, 10.5, 0.532], [8.109, 8.561, 6.786], [0.46, 5.71, 3.02], [8.603, 1.088, 8.821], [0.295, 1.457, 3.781]], "Te": [[8.907, 0.152, 4.06], [11.547, 12.023, 2.769], [13.103, 4.546, 11.749], [1.635, 9.131, 0.846], [1.855, 3.337, 2.624], [8.646, 14.092, 11.156], [1.251, 10.91, 4.893], [4.518, 6.569, 1.393], [6.497, 6.184, 12.421], [13.064, 2.652, 0.694], [2.302, 6.424, 12.418], [12.25, 1.036, 4.216], [0.716, 13.831, 2.322], [4.573, 14.234, 11.318], [10.507, 7.301, 6.016], [6.264, 3.013, 2.703], [4.453, 2.867, 13.764], [4.251, 3.216, 6.183], [4.257, 9.855, 11.418], [6.592, 14.391, 0.205], [3.972, 14.294, 4.237], [1.389, 1.417, 13.351], [12.25, 13.677, 13.412], [9.572, 4.856, 0.189], [4.926, 9.879, 3.056], [2.219, 6.846, 4.883], [1.205, 11.734, 12.277], [13.482, 8.382, 3.704], [10.982, 14.356, 7.719], [8.758, 10.76, 8.498], [0.688, 5.538, 7.514], [8.204, 6.759, 8.91], [10.087, 8.033, 12.345], [6.926, 10.214, 14.285], [2.206, 2.829, 10.224], [6.402, 6.501, 4.868], [8.222, 10.618, 4.529], [4.259, 6.353, 9.243], [9.978, 8.566, 1.942], [13.182, 6.841, 14.488], [1.157, 8.97, 9.152], [9.376, 3.778, 10.764], [11.781, 3.482, 8.097], [8.511, 3.22, 6.035], [9.602, 1.023, 0.886], [6.207, 2.879, 9.723], [14.254, 0.087, 9.827], [12.663, 10.88, 6.796], [6.699, 14.142, 7.457], [3.005, 12.726, 8.208], [4.996, 8.783, 7.211], [0.881, 1.297, 6.364], [4.145, 12.859, 0.168], [12.927, 4.684, 4.447], [12.161, 11.03, 10.835]]}}, "run_times": ["melt and quench on a learned NEP in LAMMPS, and an anneal on PET-MAD-S 1.6, 6 runs (100 atoms): 1,172 to 1,862 s each on 4 vCPUs (AMD EPYC).", "r²SCAN+rVV10 relaxation in VASP, 6 runs (100 atoms): 394 to 1,189 s each on 16 vCPUs (AMD EPYC, Intel Xeon).", "a step, with no result, 4 runs: 51 to 94 s each on 16 vCPUs (AMD EPYC, Intel Xeon).", "r²SCAN+rVV10 elastic constants in VASP, 6 runs (100 atoms): 526 to 1,320 s each on 16 vCPUs (AMD EPYC, Intel Xeon).", "HSE06 levels in VASP, 4 runs (100 atoms): 149 to 230 s each on 16 vCPUs (AMD EPYC, Intel Xeon).", "r²SCAN optical spectrum in VASP, 4 runs (100 atoms): 399 to 765 s each on 16 vCPUs (AMD EPYC, Intel Xeon)."]}